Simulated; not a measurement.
{"formula": "Pd8P", "space_group": "I4/mmm", "property": "relaxed structure and formation energy", "method": {"name": "r²SCAN", "program": "dft", "known_error": "On alloys and other crystals with few anions or none in our tests, it missed measured formation enthalpies by 0.05 eV per atom and volumes by 1.5% on average. Its competing phases and elements may have used any of our builds. Put on one zero, their energies agreed within 0.13 meV per atom in nine of ten, but about one magnetic run in fifty ended in another state."}, "notes": ["A learned potential took the relaxation's first steps, and DFT finished it. No distortion of lower symmetry was looked for, except any that an order of spins or orbitals brings, so the crystal may be unstable against one.", "The hull is built from a list of measured and predicted phases of these elements, in the same method. Most of those were relaxed by a learned potential and then loosely by DFT, which in a few left the potential's cell as it was.", "In our tests the cohesive energies of 22 transition metals missed by 0.4 eV per atom on average, and a compound carries its elements' errors in proportion.", "The states at the Fermi level are averaged over about 0.1 eV.", "A label such as Pd1 counts that element's sites, in the structure's order.", "The formation energy is relative to fcc Pd (ferromagnetic in r²SCAN, unlike the real metal; the moments lower that metal by about 10 meV per Pd atom) and black P (measured enthalpies usually start from red P or else from white P, which lies higher).", "Our list of phases has no other structure of this formula, so none was compared."], "caution": "Some of these results are doubtful; see the notes after them.", "values": {"formation_energy_eV_per_atom": -0.079, "energy_above_hull_meV_per_atom": 179, "cohesive_energy_eV_per_atom": 4.1, "band_gap_eV": 0.0, "states_at_fermi_level_per_eV_per_atom": 1.18, "unenhanced_sommerfeld_coefficient_mJ_per_K2_per_mol_of_atoms": 2.79, "density_g_per_cm3": 11.13, "volume_Å3_per_atom": 14.63, "magnetic_order": "none", "dimensions_of_bonding": 3, "is_polar": false, "nearest_neighbours_Å": {"Pd–P": 2.63, "Pd–Pd": 2.66}, "neighbours": {"Pd1": "10 Pd at 2.66 to 2.81 Å and 2 P at 2.75 Å", "Pd2": "1 P at 2.63 Å and 11 Pd at 2.72 to 2.84 Å", "P": "12 Pd (4 at 2.63 and 8 at 2.75 Å) [PPd₁₂ cuboctahedron]"}, "lowest_mixture_of_other_formulas": [{"formula": "Pd6P", "space_group": "P2_1/c", "share_of_atoms": 0.778, "formation_energy_eV_per_atom": -0.331, "structure_is_from": "the Materials Project"}, {"formula": "Pd", "share_of_atoms": 0.222}], "energy_above_that_mixture_meV_per_atom": 179}, "structure": {"cell": {"a": 8.086, "c": 4.028}, "sites": [["Pd", "8h", 0.3356, 0.3356, 0], ["Pd", "8i", 0.3255, 0, 0], ["P", "2a", 0, 0, 0]], "relaxed_in": "r²SCAN", "before_relaxation": {"source": "a guess, made by putting other elements into a known structure and scaling its cell", "space_group": "I4/mmm", "cell": {"a": 8.195, "c": 3.968}, "sites": [["Pd", "8h", 0.333, 0.333, 0], ["Pd", "8i", 0.3337, 0, 0], ["P", "2a", 0, 0, 0]]}}, "notes_on_the_results": {"notes": ["In a separate calculation of its elastic constants at 0 K, a strain lowered the structure's energy, so it came out mechanically unstable. These values are for it undistorted.", "No lower state came from starting with parallel or opposed spins. The first, coarse run had moments, which died in the relaxation."]}, "run_times": {"relaxation_and_ground_state": ["The learned potential PET-MAD, first guess at the structure, which DFT may not use (9 atoms): 13 s on 4 vCPUs (Intel Xeon).", "r²SCAN single point, 7 runs (9 atoms): from 8 s (320 k-points, light settings) to 26 s (320 k-points, spin-polarised, light settings) on 4 vCPUs, summing to 1.8 min.", "r²SCAN single point, 5 runs (spin-polarised, light settings): from 9 s to 15 s (both of those: 9 atoms, 320 k-points) on 16 vCPUs (AMD EPYC), summing to 55 s.", "r²SCAN relaxation, 2 runs (9 atoms, 320 k-points, spin-polarised, 6 steps): 12 to 13 s each on 16 vCPUs (AMD EPYC).", "r²SCAN single point with band energies (9 atoms, 320 k-points, bands at 159 k-points): 38 s on 4 vCPUs (Intel Xeon).", "Together these used 32 vCPU-minutes."]}}